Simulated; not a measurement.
{"formula": "InSb2S4F", "space_group": "C2/m", "property": "spin–orbit splittings at the band edges", "method": {"name": "r²SCAN with spin–orbit coupling", "program": "dft", "known_error": "In our tests on 11 semiconductors with no atom heavier than tellurium, r²SCAN's split-off energies were typically 5% under the measured ones (in Carrier and Wei, arXiv:cond-mat/0403409), while its gaps are usually too narrow, and its spin splittings have had only one test against measurement (Sakano et al., arXiv:1205.3005)."}, "notes": ["The bands, and so the gap, were made self-consistent with spin–orbit coupling, with no atom moved.", "The crystal has an inversion, which with time reversal keeps every level twofold, so no band's spins are split.", "Coordinates of k are in the reciprocal axes of the conventional cell.", "The remaining notes are on the crystal's structure and ground state.", "The gap in r²SCAN+rVV10 is typically 20 to 30% too narrow, by our tests."], "structure": {"cell": {"a": 19.84, "b": 3.77, "c": 10.92, "beta": 116.94}, "sites": [["In", "4i", 0.164, 0, 0.4598], ["Sb", "4i", 0.1982, 0, 0.0963], ["Sb", "4i", 0.4464, 0, 0.2446], ["S", "4i", 0.0355, 0, 0.2483], ["S", "4i", 0.1844, 0, 0.855], ["S", "4i", 0.2921, 0, 0.6605], ["S", "4i", 0.4075, 0, 0.9952], ["F", "4i", 0.3712, 0, 0.4718]], "relaxed_in": "r²SCAN+rVV10", "starting_structure": "a calculated one from the Open Quantum Materials Database"}, "values": {"r²SCAN_gap_without_the_coupling_eV": 1.48, "r²SCAN_gap_with_the_coupling_eV": 1.44, "valence_top_at": "near k = (1, 0.06, −0.5)", "conduction_bottom_at": "near k = (0.67, 0, −0.52)", "valence_spin_splitting_meV": 0, "valence_spin_splitting_coefficient_α_eV_Å": 0, "conduction_spin_splitting_meV": 0, "conduction_spin_splitting_coefficient_α_eV_Å": 0}, "ground_state": {"method": "r²SCAN+rVV10", "program": "dft", "energy_above_hull_meV_per_atom": 52, "magnetic_order": "none"}, "notes_on_the_results": {"notes": ["Without the coupling, neither edge is a threefold level that lies clear of the other bands, so no split-off energy is given."]}, "run_times": {"this_property": ["r²SCAN single point (16 atoms, 36 k-points): 11 s on 4 vCPUs (AMD EPYC).", "r²SCAN single point (16 atoms, 120 k-points): 10 s on 16 vCPUs (AMD EPYC).", "r²SCAN single point with band energies, 2 runs (16 atoms, 36 k-points): 6 s (bands at 26 k-points) and 15 s (bands at 84 k-points) on 16 vCPUs (AMD EPYC).", "r²SCAN single point with band energies (16 atoms, 36 k-points, bands at 10 k-points): 15 s on 4 vCPUs (AMD EPYC).", "r²SCAN+SOC single point with band energies (16 atoms, 36 k-points, with a search for the band edges over many further k-points): 22 s on 16 vCPUs (AMD EPYC).", "Together these used 16 vCPU-minutes."]}}